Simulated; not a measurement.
{"formula": "CrNi5Ir2", "space_group": "Pbam", "property": "electric field gradients and quadrupole couplings", "method": {"name": "r²SCAN", "program": "our DFT code", "known_error": "These runs use our DFT code's usual PAW data, as the ground state did."}, "notes": ["The gradients are for atoms at rest. Vzz is the tensor's principal value of largest size. A coupling is the size of eQVzz/h, for the isotope's tabulated quadrupole moment Q (Stone, IAEA, INDC(NDS)-0833, 2021). A site's number counts its element's sites in the structure's order.", "Spin–orbit coupling is left out, which can move the gradients at and beside Ir. In our tests it moved some heavy elements' by next to nothing, and Bi's in Bi₂Se₃ by over half.", "The remaining notes are on the crystal's structure and ground state.", "r²SCAN puts the magnetic metals Cr, Fe and Co too low in energy beside many of their compounds, so one that has been made can seem unstable, most of all where that element is among its competing phases.", "r²SCAN can give a metal moments that are too large, or that the real one lacks, and can choose the wrong order."], "caution": "Some of these results are doubtful; see the notes after them.", "values": {"sites": {"Cr": {"Vzz_1e21_V_per_m2": 4.24, "asymmetry": 0.31, "isotope": "53Cr", "quadrupole_coupling_size_MHz": 15.4, "highest_NQR_line_MHz": 7.81}, "Ni1": {"Vzz_1e21_V_per_m2": 2.84, "asymmetry": 0.43, "isotope": "61Ni", "quadrupole_coupling_size_MHz": 11.1, "highest_NQR_line_MHz": 5.72}, "Ni2": {"Vzz_1e21_V_per_m2": -0.56, "asymmetry": 0.94, "isotope": "61Ni", "quadrupole_coupling_size_MHz": 2.19, "highest_NQR_line_MHz": 1.25}, "Ni3": {"Vzz_1e21_V_per_m2": -2.22, "asymmetry": 0.58, "isotope": "61Ni", "quadrupole_coupling_size_MHz": 8.69, "highest_NQR_line_MHz": 4.59}, "Ir": {"Vzz_1e21_V_per_m2": -5.13, "asymmetry": 0.88, "Vzz_axis": "towards a neighbouring Ir", "isotope": "191Ir", "quadrupole_coupling_size_MHz": 101, "highest_NQR_line_MHz": 56.7}}}, "structure": {"cell": {"a": 5.112, "b": 14.347, "c": 2.605}, "sites": [["Cr", "2a", 0, 0, 0], ["Ni", "2c", 0, 0.5, 0], ["Ni", "4g", 0.0003, 0.2472, 0], ["Ni", "4h", 0.2442, 0.373, 0.5], ["Ir", "4h", 0.2513, 0.1261, 0.5]], "relaxed_in": "r²SCAN", "starting_structure": "a calculated one from the Alexandria database"}, "ground_state": {"method": "r²SCAN", "program": "our DFT code", "energy_above_hull_meV_per_atom": 100, "magnetic_order": "ferrimagnetic", "kind_of_order_is_decided_in_this_method": false}, "notes_on_the_results": {"notes": ["At Ir, a coarser mesh of k-points changes the gradient by 5%.", "By Löwdin's projections in our DFT code, Ir's d orbitals hold 8.04 electrons, and dxy + dx²−y² − (dxz + dyz)/2 − dz² is +0.12, with z along the axis of Vzz. These counts move charge from anions to cations, so they compare only between sites with like neighbours, and to about 0.03 electron. A positive imbalance makes Vzz more positive, but uneven p orbitals, which aren't counted, often outweigh it.", "The gradient at Ir is less sure than the known error says.", "The gradient at Ni1, Ni2 and Ni3 is less sure than the known error says. In our repeats of gradients over 0.3 × 10²¹ V/m² that passed our other checks, our DFT code's and VASP's sizes differed by over a quarter at 17 of 48 sites of Ni, against 4% of the sites of most other elements.", "At Cr, Ni1, Ni2 and Ni3, a coarser mesh of k-points may change the gradient by up to a quarter, or by 0.04 × 10²¹ V/m² where it is small.", "The gradients are those of the magnetic state, whose order, uneven filling of the orbitals or slight distortion can give a site a gradient or an asymmetry that the structure's symmetry forbids. Where it makes a site's atoms differ, the largest is given. Vzz runs from +2.17 to +4.24 at Cr, from −2.59 to +2.84 at Ni1 and from −0.56 to +0.43 at Ni2. An NQR line leaves out the hyperfine field of that order, which would split it.", "Where the asymmetry is near 1, Vzz's sign and axis say little.", "The remaining notes are on the crystal's structure and ground state.", "The magnetic order is undecided, since the runs disagree on how the lowest states rank."]}, "run_times": {"this_property": ["Our DFT code, r²SCAN single point with electric field gradients (32 atoms, 270 k-points, spin-polarised): 7.6 min on 16 vCPUs (Intel Xeon).", "Our DFT code, r²SCAN single point with electric field gradients on a coarser k-mesh as a check (32 atoms, 128 k-points, spin-polarised): 4.2 min on 16 vCPUs (Intel Xeon).", "Our DFT code, r²SCAN single point (32 atoms, 240 k-points, spin-polarised): 9.2 min on 16 vCPUs (Intel Xeon).", "Together these used 5.6 vCPU-hours."]}}